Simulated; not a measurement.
{"formula": "HfZrZn2Ga2", "space_group": "P-3m1", "property": "plasma frequency and Fermi velocity", "method": {"name": "r²SCAN", "program": "The DFT code and BoltzTraP2 26.3.1", "known_error": "In our tests on 28 metals, its plasma frequencies missed the measured ones by 13% in the median and were mostly too high, most of all in the magnets Fe and FeSn, at 1.7 and 2.6 times the measured."}, "notes": ["BoltzTraP2 interpolated the bands from 656 irreducible k-points. The sums over the Fermi surface are at 300 K, without spin–orbit coupling. The plasma frequency is Drude's, unscreened. All electrons are taken to have one mean free path λ, which isn't calculated. Correlations that make electrons heavier are left out."], "structure": {"cell": {"a": 4.253, "c": 6.442}, "sites": [["Hf", "1a", 0, 0, 0], ["Zr", "1b", 0, 0, 0.5], ["Zn", "2d", "1/3", "2/3", 0.2438], ["Ga", "2d", "1/3", "2/3", 0.7538]], "relaxed_in": "r²SCAN", "starting_structure": "a calculated one from the Open Quantum Materials Database"}, "values": {"plasma_frequency_eV": 4.16, "rms_fermi_velocity_1e5_m_per_s": 5.72, "resistivity_times_mean_free_path_1e-16_ohm_m2": 17.4, "lowest_plasma_frequency_eV": 3.17, "highest_plasma_frequency_eV": 5.64, "resistivity_times_mean_free_path_along_best_axis_1e-16_ohm_m2": 10.6, "resistivity_times_mean_free_path_along_worst_axis_1e-16_ohm_m2": 25.4}, "ground_state": {"method": "r²SCAN", "program": "dft", "energy_above_hull_meV_per_atom": 13, "magnetic_order": "none"}, "notes_on_the_results": {"notes": ["The plasma frequency is 3.17 eV in the ab plane and 5.64 along c, with a root mean square of 4.16. On their own k-mesh, these sums have 0.34 states per eV and atom at the Fermi level.", "The resistivity times λ is 25.4 × 10⁻¹⁶ Ω m² in the ab plane and 10.6 along c, with a harmonic mean of 17.4."]}, "run_times": {"this_property": ["r²SCAN single point with band energies, 4 runs (6 atoms, 450 k-points): from 10 s (bands at 94 k-points) to 25 s (bands at 320 k-points) on 4 vCPUs (AMD EPYC), summing to 71 s.", "r²SCAN single point with band energies (6 atoms, 450 k-points, bands at 656 k-points): 8 s on 16 vCPUs (AMD EPYC).", "BoltzTraP2, band interpolation and Boltzmann transport, 3 runs (6 atoms, 5 bands): from 6 s (94 irreducible k-points) to 7 s (656 irreducible k-points) on 4 vCPUs (Intel Xeon), summing to 19 s.", "Together these used 8.1 vCPU-minutes."]}}